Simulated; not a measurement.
{"formula": "Sr4In3Si", "space_group": "Pmm2", "property": "relaxed structure and formation energy", "method": {"name": "r²SCAN", "program": "dft", "known_error": "On alloys and other crystals with few anions or none in our tests, it missed measured formation enthalpies by 0.05 eV per atom and volumes by 1.5% on average. Its competing phases and elements may have used any of our builds. Put on one zero, their energies agreed within 0.13 meV per atom in nine of ten, but about one magnetic run in fifty ended in another state."}, "notes": ["A learned potential took the relaxation's first steps, and DFT finished it. No distortion of lower symmetry was looked for, except any that an order of spins or orbitals brings, so the crystal may be unstable against one.", "The hull is built from a list of measured and predicted phases of these elements, in the same method. Most of those were relaxed by a learned potential and then loosely by DFT, which in a few left the potential's cell as it was.", "The states at the Fermi level are averaged over about 0.1 eV.", "A label such as Sr1 counts that element's sites, in the structure's order.", "The formation energy is relative to fcc Sr (ferromagnetic in r²SCAN, unlike the real metal; the moments lower that metal by about 8 meV per Sr atom), tetragonal In and diamond Si.", "Our list of phases has no other structure of this formula, so none was compared."], "caution": "Some of these results are doubtful; see the notes after them.", "values": {"formation_energy_eV_per_atom": -0.533, "energy_above_hull_meV_per_atom": 27, "cohesive_energy_eV_per_atom": 2.91, "band_gap_eV": 0.0, "states_at_fermi_level_per_eV_per_atom": 0.27, "unenhanced_sommerfeld_coefficient_mJ_per_K2_per_mol_of_atoms": 0.65, "density_g_per_cm3": 4.41, "volume_Å3_per_atom": 34.06, "magnetic_order": "antiferromagnetic", "kind_of_order_is_decided_in_this_method": true, "net_moment_μB_per_formula_unit": 0.0, "dimensions_of_bonding": 3, "is_polar": true, "nearest_neighbours_Å": {"In–Si": 2.84, "In–In": 2.95, "Sr–Si": 3.4, "Sr–In": 3.42}, "neighbours": {"Sr1": "4 Si at 3.42 Å, 3 In (2 at 3.42 and 1 at 3.58 Å) and 6 Sr (2 at 4.03 and 4 at 4.20 Å)", "Sr2": "7 In (4 at 3.44, 1 at 3.60 and 2 at 3.63 Å) and 6 Sr (4 at 4.32 and 2 at 4.40 Å)", "Sr3": "5 In (4 at 3.42 and 1 at 3.69 Å), 2 Si at 3.42 Å and 6 Sr (2 at 4.03 and 4 at 4.32 Å)", "Sr4": "1 Si at 3.40 Å, 6 In (4 at 3.46 and 2 at 3.68 Å) and 4 Sr at 4.20 Å", "In1 and In3": "2 In at 2.95 Å (104° apart) and 7 Sr at 3.44 to 3.69 Å", "In2": "2 Si at 2.84 Å (109° apart) and 7 Sr (6 at 3.42 and 1 at 3.60 Å)", "Si": "2 In at 2.84 Å (109° apart) and 7 Sr (1 at 3.40 and 6 at 3.42 Å)"}, "lowest_mixture_of_other_formulas": [{"formula": "SrIn", "space_group": "Fdd2", "share_of_atoms": 0.75, "formation_energy_eV_per_atom": -0.564, "structure_is_from": "the Materials Project"}, {"formula": "SrSi", "space_group": "Cmcm", "share_of_atoms": 0.25, "formation_energy_eV_per_atom": -0.547, "structure_is_from": "the Materials Project"}], "energy_above_that_mixture_meV_per_atom": 27}, "structure": {"cell": {"a": 4.643, "b": 4.738, "c": 12.385}, "sites": [["Sr", "1a", 0, 0, 0], ["Sr", "1b", 0, 0.5, 0.4895], ["Sr", "1c", 0.5, 0, 0.2657], ["Sr", "1d", 0.5, 0.5, 0.7917], ["In", "1a", 0, 0, 0.7111], ["In", "1b", 0, 0.5, 0.1991], ["In", "1c", 0.5, 0, 0.5639], ["Si", "1d", 0.5, 0.5, 0.0663]], "relaxed_in": "r²SCAN", "before_relaxation": {"source": "a guess, made by putting other elements into a known structure and scaling its cell", "space_group": "Pmm2", "cell": {"a": 4.623, "b": 4.781, "c": 12.411}, "sites": [["Sr", "1a", 0, 0, 0], ["Sr", "1b", 0, 0.5, 0.4904], ["Sr", "1c", 0.5, 0, 0.2689], ["Sr", "1d", 0.5, 0.5, 0.7916], ["In", "1a", 0, 0, 0.7141], ["In", "1b", 0, 0.5, 0.2022], ["In", "1c", 0.5, 0, 0.5611], ["Si", "1d", 0.5, 0.5, 0.0636]]}}, "notes_on_the_results": {"notes": ["Only some starts reach its moments, and DFT often gives such a metal moments that the real one lacks, so this one's may not be real.", "It has no gap, as the valence and conduction bands overlap, by at least 0.49 eV."]}, "run_times": {"relaxation_and_ground_state": ["The learned potential PET-MAD, first guess at the structure, which DFT may not use (8 atoms): 12 s on 4 vCPUs (AMD EPYC).", "r²SCAN single point, 8 runs (8 atoms): from 10 s (144 k-points, light settings) to 24 s (120 k-points, spin-polarised, light settings) on 4 vCPUs (AMD EPYC), summing to 2.6 min.", "r²SCAN single point, 5 runs (16 atoms, spin-polarised): from 13 s (72 k-points, light settings) to 31 s (168 k-points) on 16 vCPUs (AMD EPYC), summing to 97 s.", "r²SCAN relaxation, 4 runs (6 steps): from 14 s (8 atoms, 128 k-points) to 57 s (16 atoms, 168 k-points, spin-polarised) on 16 vCPUs (AMD EPYC), summing to 1.9 min.", "r²SCAN single point with band energies, 3 runs (16 atoms, 168 k-points, spin-polarised): from 38 s (bands at 10 k-points) to 99 s (bands at 102 k-points) on 16 vCPUs (AMD EPYC), summing to 3.2 min.", "Together these used 2.0 vCPU-hours."]}}